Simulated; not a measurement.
{"material": "amorphous SiO₂/largely crystalline HfO₂ with an oxide layer of 50% Bi and 50% La", "family": "dipole layers between amorphous silica and largely crystalline hafnia", "design": {"dopant": "La", "codopant": "Bi", "share": 50}, "added_cations_1e14_per_cm2": {"Bi": 3.63, "La": 3.63}, "method": "Learned potentials made this structure. NEP89 quenched the two films, and PET-MAD relaxed them, and then, with every mass set to 25 u, melted the middle of the stack at 5000 K, held it at 3200 K for 4.5 ps, cooled it to 1400 K in 9 ps and then to 100 K, and relaxed it. r²SCAN at 500 eV (PAW, Γ point, dipole correction) then relaxed it for up to 12 steps, towards 0.12 eV/Å. Atoms tagged 0 stayed where the potentials put them, and those tagged 2 moved as one body. The undoped stacks' and crystalline oxides' values were calculated beforehand in the DFT code, with the same PAW files. A threshold shift is the vacuum step of a blank, which is the same stack with a layer of HfO₂, less this stack's.", "check_against_measurements": "This method missed its check: for six elements, differences between mean shifts were 0.32 V off, where 0.25 was allowed and predicting no change gives 0.44. That supports a large change's direction, and not its size. The other quantities are unchecked. No measured shift was compared for Bi.", "limits": "There is no silicon channel, gate metal or fixed charge, and the layer was put at the interface by hand. The potentials have no explicit long-range electrostatics. PET-MAD's energies favour large dipoles more than r²SCAN's do, so it probably exaggerates differences between layers. The slab's free faces can set its gap. The melt's height is fixed by an assumed volume for each oxide, which the added thickness mostly repeats.", "note": "This is one small glass. Its step scatters from glass to glass by 0.6 to 1.2 V, depending on the layer, so only the mean of many is a prediction. A state's shares are as the DFT code divides it among the atoms, and another division would give other shares.", "zero_of_the_shifts": "The blank only adds HfO₂ to HfO₂, which should shift nothing, yet its vacuum step lies 0.26 ± 0.05 V from that of the stack with no layer, for an unknown cause. So the zero of these shifts is unsure by about that much, and those from the blank were mostly more negative than the measured ones.", "threshold_shift_of_all_cells_V": {"mean": -0.727, "standard_error": 0.077, "cells": 128, "mean_from_the_stack_with_no_layer": -0.463}, "r2SCAN": {"vacuum_step_hafnia_less_silica_eV": -0.655, "slab_gap_eV": 3.55, "highest_filled_state_shares": {"Si": 0.01, "O": 0.88, "Hf": 0.03, "Bi": 0.06, "La": 0.02}, "lowest_empty_state_shares": {"Si": 0.02, "O": 0.43, "Hf": 0.05, "Bi": 0.4, "La": 0.1}, "threshold_shift_V": -0.873, "largest_force_left_eV_per_angstrom": 0.469, "dopants": {"Bi": {"effective_coordination_number": 3.88, "oxygen_bond_angstrom": 2.216, "share_of_its_oxygens_on_Si": 0.5, "share_of_its_oxygens_on_Hf": 0.5}, "La": {"effective_coordination_number": 4.83, "oxygen_bond_angstrom": 2.39, "share_of_its_oxygens_on_Si": 0.68, "share_of_its_oxygens_on_Hf": 0.32}}, "Si_O_Si_bridges": 39, "oxygens_on_one_Si": 18, "O_O_bonds": 0}, "structure_from_the_learned_potentials": {"cell_angstrom": [10.5, 10.5, 30.0], "elements": "Si O O O O O O O O O Si O Si O O Si Si Si O O O O Si O O O O O Si O O Si O O O Si Si O O O O O O O O Si O Si O O Si Si Si O Si Si Si Si O O Si O O Si O O O Si O O Si O O O Hf Hf Hf O O Hf Hf O O O O Hf O O O Hf O O Hf O O O Hf O O Hf Hf Hf O Hf O O O O Hf O Hf O O O Hf Hf O O O O Hf O Hf O Hf O O O O Hf O O O O O O O Hf O O O O Hf Hf O Bi La O La O Bi O O Bi O La O La O O O Bi O O", "tags": "10111111100010110000100100100100111111000100100010111111100011001100011121121111111122221112121212122121122122222111212221212212122211211121122211111111111111111111", "positions_angstrom": [[6.047, 3.784, 11.893], [1.604, 3.578, 8.82], [8.939, 1.744, 9.757], [10.204, 3.643, 10.854], [6.103, 4.464, 13.406], [8.002, 5.676, 14.966], [6.096, 9.836, 13.781], [5.579, 4.73, 10.674], [5.358, 9.511, 11.058], [5.848, 6.997, 9.182], [1.526, 3.075, 7.287], [8.261, 9.441, 5.555], [9.008, 2.547, 11.142], [1.726, 1.472, 7.221], [0.546, 8.752, 13.811], [0.612, 7.262, 13.249], [8.939, 3.014, 6.202], [4.393, 4.19, 7.229], [9.164, 0.213, 7.678], [5.529, 4.785, 6.17], [4.177, 1.246, 10.277], [5.599, 0.946, 6.384], [9.341, 0.075, 6.061], [0.532, 6.081, 14.38], [7.541, 5.536, 7.74], [2.897, 3.779, 6.623], [4.791, 2.75, 12.248], [0.413, 10.182, 5.799], [8.28, 0.438, 8.999], [1.44, 7.435, 9.81], [4.138, 5.215, 8.461], [7.196, 8.347, 6.188], [1.816, 5.082, 10.938], [7.613, 6.088, 12.341], [0.452, 9.825, 10.535], [1.477, 4.221, 17.033], [1.502, 9.062, 9.616], [7.506, 3.17, 11.513], [1.435, 9.415, 8.039], [3.192, 10.084, 6.151], [8.231, 4.339, 5.498], [1.098, 5.753, 17.487], [5.116, 2.912, 7.924], [6.744, 0.899, 8.714], [8.352, 6.864, 9.995], [7.1, 5.345, 6.18], [7.702, 2.66, 7.225], [7.386, 6.855, 8.684], [2.947, 9.415, 10.307], [7.171, 6.848, 5.5], [1.27, 3.683, 10.404], [4.86, 5.864, 9.755], [3.552, 1.823, 11.642], [10.085, 6.839, 12.041], [4.351, 10.154, 9.97], [8.558, 7.198, 11.583], [6.864, 5.907, 13.769], [1.708, 10.411, 6.783], [7.702, 8.119, 7.717], [9.097, 1.572, 5.41], [3.998, 10.22, 16.651], [3.463, 8.844, 15.906], [4.488, 10.1, 8.38], [6.295, 1.896, 7.522], [0.166, 3.651, 16.204], [3.104, 0.692, 12.692], [5.653, 8.899, 6.205], [4.717, 10.113, 6.771], [10.487, 3.394, 6.712], [2.121, 2.566, 11.264], [2.244, 6.615, 10.943], [3.842, 6.662, 10.708], [4.723, 5.988, 24.59], [7.073, 1.898, 15.422], [5.148, 5.991, 19.287], [6.162, 9.492, 23.063], [7.141, 0.874, 17.036], [1.135, 2.532, 20.907], [6.345, 7.81, 18.964], [7.734, 0.79, 20.476], [2.425, 7.771, 20.45], [3.515, 10.475, 18.205], [6.456, 2.539, 20.929], [6.445, 6.071, 20.926], [2.281, 5.99, 24.539], [0.911, 2.491, 23.058], [9.974, 9.49, 24.59], [5.047, 0.741, 22.772], [3.754, 7.65, 18.754], [5.253, 2.726, 19.247], [1.475, 3.524, 18.557], [10.296, 7.741, 22.775], [5.101, 9.442, 19.228], [5.048, 7.74, 22.776], [5.241, 6.197, 17.148], [10.297, 4.241, 22.774], [10.283, 2.444, 19.255], [2.281, 2.491, 24.531], [3.849, 0.855, 15.546], [8.827, 4.239, 24.167], [6.164, 2.49, 23.068], [7.933, 4.325, 20.514], [9.974, 5.99, 24.59], [7.791, 7.777, 20.42], [5.591, 9.788, 17.021], [5.047, 4.239, 22.776], [2.323, 0.738, 22.576], [9.408, 4.294, 19.003], [0.912, 5.991, 23.064], [2.281, 9.494, 24.536], [3.575, 4.238, 24.164], [7.532, 2.493, 24.546], [7.575, 4.236, 22.583], [5.478, 2.254, 17.371], [2.554, 4.165, 20.412], [10.342, 6.148, 19.115], [7.575, 0.746, 22.583], [0.858, 0.737, 18.991], [7.574, 7.74, 22.582], [4.722, 9.49, 24.587], [3.575, 0.739, 24.162], [8.959, 2.45, 20.785], [6.161, 5.989, 23.066], [8.881, 7.401, 18.468], [3.576, 7.739, 24.165], [7.532, 9.494, 24.536], [6.451, 9.465, 20.946], [2.325, 4.242, 22.577], [1.213, 9.471, 21.026], [8.826, 7.74, 24.166], [9.975, 2.489, 24.587], [10.296, 0.74, 22.772], [3.644, 6.014, 20.708], [1.154, 5.812, 20.724], [4.722, 2.488, 24.59], [3.618, 2.247, 20.373], [0.997, 7.86, 19.033], [2.299, 0.604, 20.404], [7.532, 5.991, 24.538], [8.226, 8.573, 12.337], [8.652, 1.357, 18.459], [2.324, 7.74, 22.581], [0.912, 9.49, 23.062], [8.828, 0.74, 24.166], [8.208, 9.653, 16.798], [7.199, 10.339, 11.946], [7.017, 7.7, 16.478], [6.535, 4.362, 19.067], [4.927, 2.855, 15.297], [5.848, 7.008, 14.313], [9.765, 4.424, 14.47], [2.092, 7.199, 12.466], [2.86, 4.187, 16.225], [3.233, 6.793, 16.727], [8.965, 6.128, 20.727], [0.708, 0.152, 12.534], [3.982, 4.32, 18.952], [4.261, 9.03, 13.445], [9.48, 1.664, 12.403], [6.196, 0.701, 19.144], [8.132, 9.74, 10.015], [10.027, 9.462, 18.241], [8.867, 9.577, 20.08], [3.672, 9.502, 20.608]]}, "structure_after_r2SCAN": {"cell_angstrom": [10.5, 10.5, 30.0], "elements": "Si O O O O O O O O O Si O Si O O Si Si Si O O O O Si O O O O O Si O O Si O O O Si Si O O O O O O O O Si O Si O O Si Si Si O Si Si Si Si O O Si O O Si O O O Si O O Si O O O Hf Hf Hf O O Hf Hf O O O O Hf O O O Hf O O Hf O O O Hf O O Hf Hf Hf O Hf O O O O Hf O Hf O O O Hf Hf O O O O Hf O Hf O Hf O O O O Hf O O O O O O O Hf O O O O Hf Hf O Bi La O La O Bi O O Bi O La O La O O O Bi O O", "tags": "10111111100010110000100100100100111111000100100010111111100011001100011121121111111122221112121212122121122122222111212221212212122211211121122211111111111111111111", "positions_angstrom": [[5.992, 3.721, 11.758], [1.604, 3.578, 8.82], [8.975, 1.754, 9.69], [10.13, 3.698, 10.8], [6.033, 4.539, 13.176], [7.678, 5.908, 14.852], [6.011, 9.734, 13.833], [5.607, 4.702, 10.546], [5.393, 9.689, 11.015], [5.848, 6.997, 9.182], [1.526, 3.075, 7.287], [8.261, 9.441, 5.555], [8.985, 2.552, 11.077], [1.726, 1.472, 7.221], [0.464, 8.718, 13.777], [0.507, 7.25, 13.144], [8.939, 3.014, 6.202], [4.393, 4.19, 7.229], [9.164, 0.213, 7.678], [5.529, 4.785, 6.17], [4.052, 1.312, 10.165], [5.599, 0.946, 6.384], [9.341, 0.075, 6.061], [0.187, 5.972, 14.083], [7.541, 5.536, 7.74], [2.897, 3.779, 6.623], [4.679, 2.78, 12.154], [0.413, 10.182, 5.799], [8.28, 0.438, 8.999], [1.467, 7.447, 9.778], [4.138, 5.215, 8.461], [7.196, 8.347, 6.188], [1.78, 5.081, 10.923], [7.784, 5.957, 12.233], [0.554, 9.885, 10.589], [1.265, 4.761, 16.593], [1.532, 9.076, 9.628], [7.425, 3.051, 11.411], [1.435, 9.415, 8.039], [3.192, 10.084, 6.151], [8.231, 4.339, 5.498], [0.77, 6.287, 16.897], [5.116, 2.912, 7.924], [6.744, 0.899, 8.714], [8.384, 6.875, 9.924], [7.1, 5.345, 6.18], [7.702, 2.66, 7.225], [7.386, 6.855, 8.684], [3.022, 9.352, 10.296], [7.171, 6.848, 5.5], [1.204, 3.697, 10.389], [4.851, 5.872, 9.736], [3.458, 1.831, 11.564], [10.126, 7.084, 11.782], [4.331, 10.236, 9.938], [8.556, 7.199, 11.497], [6.752, 5.997, 13.499], [1.708, 10.411, 6.783], [7.702, 8.119, 7.717], [9.097, 1.572, 5.41], [3.803, 10.889, 16.166], [3.291, 9.52, 15.382], [4.488, 10.1, 8.38], [6.295, 1.896, 7.522], [-0.021, 3.819, 16.072], [3.075, 0.617, 12.533], [5.653, 8.899, 6.205], [4.717, 10.113, 6.771], [10.487, 3.394, 6.712], [2.018, 2.574, 11.278], [2.217, 6.603, 10.926], [3.83, 6.636, 10.725], [4.605, 6.583, 24.046], [7.102, 2.575, 14.964], [5.023, 6.588, 18.72], [6.044, 10.086, 22.519], [7.035, 1.468, 16.504], [1.01, 3.11, 20.367], [6.198, 8.41, 18.39], [7.636, 1.382, 19.943], [2.297, 8.384, 19.923], [3.331, 11.073, 17.743], [6.354, 3.156, 20.402], [6.314, 6.681, 20.367], [2.163, 6.585, 23.995], [0.793, 3.085, 22.514], [9.856, 10.085, 24.046], [4.929, 1.336, 22.228], [3.607, 8.282, 18.233], [5.147, 3.317, 18.763], [1.4, 4.187, 18.15], [10.178, 8.335, 22.231], [4.984, 10.051, 18.715], [4.93, 8.334, 22.232], [4.939, 6.826, 16.561], [10.179, 4.836, 22.23], [10.152, 3.061, 18.68], [2.163, 3.086, 23.987], [3.552, 1.624, 15.212], [8.709, 4.834, 23.623], [6.046, 3.085, 22.524], [7.811, 4.925, 19.975], [9.856, 6.585, 24.046], [7.649, 8.367, 19.867], [5.399, 10.473, 16.528], [4.929, 4.834, 22.232], [2.205, 1.333, 22.032], [9.258, 4.911, 18.478], [0.794, 6.586, 22.52], [2.163, 10.089, 23.992], [3.457, 4.833, 23.62], [7.414, 3.088, 24.002], [7.457, 4.831, 22.039], [5.406, 2.846, 16.888], [2.455, 4.744, 19.9], [10.2, 6.749, 18.628], [7.457, 1.34, 22.039], [0.716, 1.351, 18.43], [7.456, 8.335, 22.038], [4.604, 10.084, 24.043], [3.457, 1.333, 23.618], [8.85, 3.041, 20.226], [6.043, 6.584, 22.522], [8.776, 8.046, 18.026], [3.458, 8.333, 23.621], [7.414, 10.088, 23.992], [6.336, 10.043, 20.404], [2.207, 4.837, 22.033], [1.08, 10.07, 20.458], [8.708, 8.334, 23.622], [9.857, 3.084, 24.043], [10.178, 1.334, 22.228], [3.54, 6.622, 20.143], [1.038, 6.436, 20.198], [4.604, 3.082, 24.046], [3.504, 2.84, 19.856], [0.918, 8.436, 18.434], [2.167, 1.199, 19.831], [7.414, 6.586, 23.994], [7.974, 8.437, 12.336], [8.511, 1.944, 17.916], [2.206, 8.335, 22.037], [0.794, 10.085, 22.518], [8.709, 1.334, 23.622], [8.066, 10.24, 16.196], [7.236, 10.344, 12.02], [6.765, 8.404, 15.748], [6.41, 4.965, 18.523], [4.606, 3.622, 15.03], [5.607, 7.066, 13.692], [9.272, 4.408, 14.402], [2.054, 7.171, 12.463], [2.602, 4.772, 15.719], [2.935, 7.504, 16.325], [8.834, 6.719, 20.23], [0.706, 0.226, 12.642], [3.878, 4.897, 18.415], [4.194, 8.894, 13.011], [9.454, 1.687, 12.352], [6.063, 1.307, 18.657], [8.162, 9.787, 10.079], [9.883, 10.044, 17.706], [8.753, 10.189, 19.552], [3.559, 10.092, 20.101]]}, "run_times": ["melt and quench of 2 cells with the learned potential PET-MAD, 64 runs (164 atoms): 2,328 to 7,603 s each on 4 vCPUs (AMD EPYC, Intel Xeon).", "r²SCAN relaxation, 128 runs (164 atoms): 131 to 1,027 s each on 16 vCPUs (AMD EPYC, Intel Xeon).", "HSE06 single point, 4 runs (164 atoms): 417 to 1,067 s each on 16 vCPUs (AMD EPYC, Intel Xeon)."]}